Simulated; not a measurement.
{"property": "core-level binding energies and their shifts (XPS)", "surface": "bare Cu(111)", "species": "AlCl3 (aluminium trichloride), adsorbed whole. Its Al is bonded to 3 Cu of the surface; 2 of its Cl are each bonded to 1 Cu of the surface.", "structure_from": "r²SCAN+rVV10 in our DFT code relaxed it, after a search with a learned potential. It's the lowest structure found in which the adsorbate stays whole, and its reactions, which may lead lower, weren't searched for. In that functional it lies at -1.62 eV from the clean slab and the free adsorbate.", "series": ["Core levels after adsorption of the methylaluminium chlorides on bare Cu(111), changing the number of Cl", "Core levels after adsorption of compounds of Al on bare Cu(111), changing the ligands", "Core levels after adsorption of the compounds MCl3 on bare Cu(111), changing the central atom M", "Core levels after adsorption of AlCl3 on the close-packed faces of bare metals, changing the metal", "Core levels after adsorption of AlCl3 on bare Cu, changing the face", "Core levels after adsorption of AlCl3 on the metals, nitrides and oxides that meet in selective deposition, changing the surface"], "slab": "The slab was cut from the bulk crystal, with 4 atomic layers. The lowest 2 are held at the bulk's places. Here its cell has 64 Cu, Al and 3 Cl in all, on 0.88 nm², which makes 1.14 of the added species per nm².", "definition": "A binding energy is the energy that takes one electron out of that atom's core shell, with the other electrons relaxed and the nuclei held, as in the main line of an X-ray photoelectron spectrum (XPS). It counts from the Fermi level. For a shift from a gas, the clean face's work function is added. A shift is this line less the other, so that a positive one is a higher binding energy. Its initial-state part is the change in the depth of the shell's Kohn–Sham level without a hole, and its final-state part is the rest, which is negative where the hole is better screened. Satellites, multiplets and vibrations are left out.", "method": "Plane-wave PAW DFT in VASP 6.6.1, in r²SCAN, RPBE and PBEsol, all on that one structure, with a cutoff of 450 eV, real-space projectors, Gaussian smearing of 0.15 eV, a shifted 4×4 mesh, and the Coulomb kernel cut off across the vacuum. The PAW files are Cu, Al_GW and Cl_GW. Each energy is the difference of two self-consistent total energies, with and without the hole (ΔSCF). The hole is spherical and has no spin, and the rest of the core is frozen. The runs have no spin. The electron goes to the Fermi level. Our own classical correction, for a charge and its mirror image with the calculated dipole, takes out the repulsion of the hole's periodic images. Charges are Bader's, from critic2, and count the hole's own. They're only a rough guide to a shift, since a hole makes its atom's basin swell, and the border between two atoms of one element moves easily. So a species' gain of Bader electrons overstates what the hole draws from the slab, most of all where its atom is bonded to the surface. A bond here is a distance within about 0.4 Å of the sum of two covalent radii.", "scale": "The calculation gives only differences, so each functional is made to match one measured line of each element, which no shift depends on: Al 2p3/2 at 72.7 eV from the Fermi level in aluminium (as given by Preobrajenski et al., 2021); Cl 2p3/2 at 207.39 eV in HCl gas (as given by Beach, 1985); Cu 2p3/2 at 932.7 eV from the Fermi level in copper (as given by the X-Ray Data Booklet).", "known_errors": "Our lab check was on faces of metals, clean and with atoms or small molecules. r²SCAN missed 19 measured shifts of the substrate's own top atoms by 0.07 eV on average, or 20% of their mean size (RPBE by 0.06 eV and PBEsol by 0.06 eV), and by 0.1 at most, and had the right sign in 15 of the 15 of 0.2 eV or more. It missed 34 binding energies by 0.20 eV on average, or 0.05% (RPBE by 0.26 eV and PBEsol by 0.27 eV), and by 0.7 at most. In a change of those from one species or surface to another it missed by 0.29 eV, or 23% of the changes' mean size. That met our own marks. It had no case like this one, with such a species on this sort of substrate, so these values' errors may be larger. The scale of Al is set in a metallic crystal, and carries over to other materials less well. On such scales r²SCAN's binding energies of gases were off from measurements by -0.1 to +0.1 eV for Sn, -1.2 to -0.3 eV for Ti, -1.1 to -0.3 eV for Cr, +0.3 to +0.4 eV for Fe and +0.2 to +0.9 eV for Co (at most 0.3%), and no other element was tested. A distance between such a line and another element's has that error too, and shifts between like compounds should be surer. On the molecules by which we chose the PAW files, r²SCAN's shifts differed on average from those of all-electron PySCF, whose whole core relaxes, by 0.15 eV for Al (6%; 6 molecules; 0.09 eV in the final-state part alone), 0.09 eV for Cl (3%; 7 molecules; 0.03 eV in the final-state part alone) and 0.09 eV for Cu (16%; 3 molecules; 0.10 eV in the final-state part alone). In tests on Al, Cu or Ru, a line moved by 0.02 eV on average and 0.07 at most with the holes twice as far apart, at the same coverage (6 holes, in PBEsol); by 0.01 eV on average and 0.02 at most with a finer k-mesh (6 holes, in PBEsol); by 0.04 eV on average and 0.14 at most with a cutoff of 600 eV and exact projectors (6 holes, in r²SCAN). At the top of a tall species the holes' distance moved one by 0.11 eV. No thicker slab of a metal was tested. No shift of a surface species from a free molecule was checked against measurements, and such a one also has the error of the face's vacuum level. The lines are for this coverage, and include the field of the species in the other cells. In three PBEsol tests outside metals, a quarter of the coverage moved a line by 0.14 to 0.37 eV, or 14 to 27% of the species' change to the vacuum level. A line also depends on its structure: bonds 0.02 Å shorter moved one molecule's Hf 4f by 0.22 eV.", "substrate": {"about": "Its own lines are of a hole in a supercell of 64 atoms of the bulk crystal, at the slab's calculated lattice. The scales' crystals have lattices of their own, so even a pure metal's line can differ a little from the one that sets its scale.", "binding_energy_eV": {"Cu 2p3/2": {"r²SCAN": 932.8, "RPBE": 932.81, "PBEsol": 932.81}}, "clean_face's_work_function_eV": {"r²SCAN": 4.85, "RPBE": 4.61, "PBEsol": 4.92}, "work_function_with_the_species_in_r²SCAN_eV": 5.44}, "lines": [{"line": "Al 2p3/2", "atom": "Al1", "which_is": "Al in AlCl3, bonded to 3 Cl, and to 3 Cu of the surface", "atoms_like_it_with_itself": 1, "bond_lengths_ang": {"Cl": [2.11, 2.2, 2.2], "surface Cu": [2.46, 2.65, 2.66]}, "height_over_the_clean_face's_outermost_heavy_atom_ang": 2.1, "binding_energy_eV": {"r²SCAN": 73.9, "RPBE": 73.85, "PBEsol": 73.77}, "shifts": [{"from": "free AlCl3's Al bonded to 3 Cl", "eV": {"r²SCAN": -3.89, "RPBE": -3.93, "PBEsol": -3.71}, "initial-state_part_in_r²SCAN_eV": -0.91, "final-state_part_in_r²SCAN_eV": -2.98}], "in_r²SCAN": {"bader_charge_without_and_with_the_hole_e": [2.22, 1.7], "species'_gain_of_bader_electrons_with_the_hole": 1.24, "correction_for_the_hole's_images_already_included_eV": -0.02}}, {"line": "Cl 2p3/2", "atom": "Cl2", "which_is": "Cl in AlCl3, bonded to Al, and to Cu of the surface", "atoms_like_it_with_itself": 2, "bond_lengths_ang": {"Al": [2.2], "surface Cu": [2.54]}, "height_over_the_clean_face's_outermost_heavy_atom_ang": 2.6, "binding_energy_eV": {"r²SCAN": 198.54, "RPBE": 198.57, "PBEsol": 198.54}, "shifts": [{"from": "free AlCl3's Cl bonded to Al", "eV": {"r²SCAN": -3.04, "RPBE": -3.17, "PBEsol": -2.98}, "initial-state_part_in_r²SCAN_eV": -0.1, "final-state_part_in_r²SCAN_eV": -2.94}], "in_r²SCAN": {"bader_charge_without_and_with_the_hole_e": [-0.74, -0.08], "species'_gain_of_bader_electrons_with_the_hole": 0.6, "correction_for_the_hole's_images_already_included_eV": -0.04}}, {"line": "Cl 2p3/2", "atom": "Cl3", "which_is": "Cl in AlCl3, bonded to Al", "atoms_like_it_with_itself": 1, "bond_lengths_ang": {"Al": [2.11]}, "height_over_the_clean_face's_outermost_heavy_atom_ang": 3.3, "binding_energy_eV": {"r²SCAN": 198.42, "RPBE": 198.47, "PBEsol": 198.41}, "shifts": [{"from": "free AlCl3's Cl bonded to Al", "eV": {"r²SCAN": -3.15, "RPBE": -3.27, "PBEsol": -3.1}, "initial-state_part_in_r²SCAN_eV": -0.81, "final-state_part_in_r²SCAN_eV": -2.34}], "in_r²SCAN": {"bader_charge_without_and_with_the_hole_e": [-0.79, -0.05], "species'_gain_of_bader_electrons_with_the_hole": 0.55, "correction_for_the_hole's_images_already_included_eV": -0.12}}, {"line": "Cu 2p3/2", "atom": "Cu4", "which_is": "surface Cu bonded to 9 Cu, and to Cl and Al of the species", "atoms_like_it_with_itself": 2, "bond_lengths_ang": {"Cu": "2.52 to 2.56", "species Cl": [2.52], "species Al": [2.66]}, "height_over_the_clean_face's_outermost_heavy_atom_ang": 0.1, "binding_energy_eV": {"r²SCAN": 932.72, "RPBE": 932.72, "PBEsol": 932.72}, "shifts": [{"from": "the substrate's own line", "eV": {"r²SCAN": -0.08, "RPBE": -0.09, "PBEsol": -0.09}, "initial-state_part_in_r²SCAN_eV": -0.12, "final-state_part_in_r²SCAN_eV": 0.04}], "in_r²SCAN": {"bader_charge_without_and_with_the_hole_e": [0.04, 0.56], "correction_for_the_hole's_images_already_included_eV": 0.0}}, {"line": "Cu 2p3/2", "atom": "Cu5", "which_is": "surface Cu bonded to 9 Cu, and to Al of the species", "atoms_like_it_with_itself": 1, "bond_lengths_ang": {"Cu": "2.46 to 2.53", "species Al": [2.46]}, "height_over_the_clean_face's_outermost_heavy_atom_ang": -0.1, "binding_energy_eV": {"r²SCAN": 932.96, "RPBE": 932.96, "PBEsol": 932.96}, "shifts": [{"from": "the substrate's own line", "eV": {"r²SCAN": 0.16, "RPBE": 0.15, "PBEsol": 0.15}, "initial-state_part_in_r²SCAN_eV": 0.19, "final-state_part_in_r²SCAN_eV": -0.03}], "in_r²SCAN": {"bader_charge_without_and_with_the_hole_e": [-0.4, 0.09], "correction_for_the_hole's_images_already_included_eV": 0.0}}], "agreement_of_the_functionals": {"shifts_whose_sign_they_agree_on": 4, "shifts_whose_sign_they_disagree_on": 0, "other_shifts_within_0.1_eV_of_zero_in_one_or_more": 1, "their_mean_span": "0.12 eV, or 6% of the shifts' mean size"}, "clean_face's_top_atoms'_binding_energies_in_r²SCAN_eV": ["Cu bonded to 9 Cu, 0.0 Å deep: 932.48", "Cu bonded to 12 Cu, 2.0 Å deep: 932.77"], "structure": {"about": "In Å, with z along the outward normal. The atoms with lines are numbered, and the rest of the species and the slab's nearest atoms follow.", "cell_ang": [[10.07, 0.0, 0.0], [-5.035, 8.721, 0.0], [0.0, 0.0, 20.0]], "atoms": ["Al1 0.00 0.00 0.00", "Cl2 1.98 -0.85 0.41", "Cl3 -1.52 -0.91 1.16", "Cu4 0.28 1.65 -2.07", "Cu5 -0.97 -0.55 -2.20", "Cl 0.20 2.15 0.40", "Cu -2.21 0.18 -4.20", "Cu -0.96 -2.01 -4.20", "Cu 0.33 0.19 -4.16", "Cu -2.22 -2.72 -2.14", "Cu -3.48 -0.54 -2.15", "Cu 0.28 -2.73 -2.16", "Cu -0.97 3.84 -2.17", "Cu -0.94 2.35 -4.17", "Cu -2.24 1.63 -2.16", "Cu 1.56 -0.55 -2.07", "Cu 1.56 3.84 -2.16", "Cu 1.56 2.36 -4.16", "Cu 2.84 1.65 -2.17", "Cu -2.21 5.98 -2.16", "Cu -5.98 -0.54 -2.16", "Cu -3.46 -2.00 -4.17", "Cu -3.47 6.73 -4.17", "Cu 0.31 4.54 -4.18"]}, "run_times": ["the ground state of a slab in VASP, in PBEsol and then RPBE and then r²SCAN (68 atoms): 2,214 s on 16 vCPUs (AMD EPYC).", "a core hole of a slab in VASP, in PBEsol and then RPBE and then r²SCAN, 5 runs (68 atoms): 1,535 to 2,125 s each on 16 vCPUs (AMD EPYC, Intel Xeon)."]}